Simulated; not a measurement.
{"formula": "BaSr3F8", "space_group": "Pm-3m", "property": "point defect", "of": {"defect": "F vacancy"}, "method": {"name": "DD-RSH-CAM supercell at one k-point, with the atoms held where r²SCAN left them after a search in PBEsol, and corrected for its size", "program": "VASP 6.6.1, with our DFT code for the band gap and the permittivities, and pydefect 0.10.1 for the correction", "known_error": "Seven anion vacancies' levels were 0.2 eV from measured ones on average."}, "notes": ["Charges from +1 to −1 were calculated, in a supercell of 48 atoms whose images lie 10.2 Å apart. There, at one mean-value k-point, away from Γ, VASP relaxed six defect structures with PBEsol, and then, with r²SCAN, the best at each charge that the defect held. A relaxation stops, often at its first step in the second functional, once it is predicted to gain under 4 meV more in the first or 8 meV in the second, and that gain is counted. One that runs out of steps may have up to 50 meV left. The size correction (after Kumagai and Oba) uses a static permittivity of 7.0.", "In our tests on seven alkali halides, DD-RSH-CAM's gap was within 0.45 eV of the measured one in five, and 0.8 and 1.3 eV too wide in the two fluorides. So this gap may be too wide, and levels may lie nearer one edge or both than is given.", "The remaining notes are on the crystal's structure and ground state.", "The gap of a halide in r²SCAN is typically 25 to 35% too narrow, by our tests."], "structure": {"cell": {"a": 5.894}, "sites": [["Ba", "1a", 0, 0, 0], ["Sr", "3c", 0, 0.5, 0.5], ["F", "8g", 0.2574, 0.2574, 0.2574]], "relaxed_in": "r²SCAN", "starting_structure": "a calculated one from the Alexandria database"}, "values": {"host_band_gap_eV": 12.48, "stable_charges": [1, 0, -1], "transition_levels": [{"charges": "+1/0", "above_valence_band_eV": 9.82, "below_conduction_band_eV": 2.66}, {"charges": "0/-1", "above_valence_band_eV": 11.22, "below_conduction_band_eV": 1.26}]}, "ground_state": {"method": "r²SCAN", "program": "our DFT code", "energy_above_hull_meV_per_atom": 14, "magnetic_order": "none"}, "notes_on_the_results": {"notes": ["VASP then ran DD-RSH-CAM on three of the defect's structures and on the perfect cell, with the atoms held. Those are the states that were stable in r²SCAN or might become so, and the hybrid hasn't tested any other charge. The valence-band top is the perfect cell's highest level, moved by r²SCAN's step from its k-point to the true top, and the gap of 12.5 eV is DD-RSH-CAM's by our DFT code. DD-RSH-CAM's share of exact exchange falls from 100% at short range to 46% at long range, which is the inverse of the crystal's electronic permittivity, and is half way between at 0.3 Å.", "As the Fermi level rises through the gap, the defect's charge goes from +1 to 0, then −1. (+1/0) lies 9.82 eV above the valence-band top and 2.66 eV below the conduction-band bottom. (0/−1) lies 11.22 eV above the valence-band top and 1.26 eV below the conduction-band bottom.", "Counting from the valence-band top, the study from r²SCAN's energies, in HSE06's gap of 8.6 eV, has (+1/0) at 6.88 eV; (0/−1) at 8.25 eV. That puts (+1/0) 1.74 eV and (0/−1) 0.38 eV below HSE06's conduction-band bottom.", "At a charge of +1, its 3 nearest Sr (at first 2.53 Å away) move about 0.2 Å outwards, its nearest Ba (at first 2.63 Å away) moves about 0.1 Å outwards, and its 6 nearest F (at first 2.86 to 3.03 Å away) move about 0.2 Å inwards. At a charge of 0, with one unpaired electron and 76% of the atoms' spin on one Ba and three Sr, its 3 nearest Sr (at first 2.53 Å away) move about 0.05 Å outwards, its nearest Ba (at first 2.63 Å away) moves about 0.05 Å inwards, and its 6 nearest F (at first 2.86 to 3.03 Å away) move by under 0.05 Å on average. At a charge of −1, its 3 nearest Sr (at first 2.53 Å away) move about 0.05 Å inwards, its nearest Ba (at first 2.63 Å away) moves about 0.1 Å inwards, and its 6 nearest F (at first 2.86 to 3.03 Å away) move about 0.1 Å outwards."]}, "run_times": {"this_property": ["Our DFT code, r²SCAN DFPT permittivity and Born charges with their ground state (12 atoms, 54 k-points, further k-points of its own for the field's response): 18 s on 4 vCPUs (AMD EPYC).", "Our DFT code, RPA@r²SCAN dielectric matrix at one q-point with its ground state (12 atoms, 4 k-points, 854 empty bands, 150 eV screening cutoff): 18 s on 16 vCPUs (Intel Xeon).", "Our DFT code, DD-RSH-CAM single point (12 atoms, 32 k-points): 20 s on 16 vCPUs (Intel Xeon).", "Our DFT code, r²SCAN single point (12 atoms, 54 k-points): 6 s on 4 vCPUs (AMD EPYC).", "Our DFT code, HSE06 single point (12 atoms, 32 k-points): 12 s on 16 vCPUs (AMD EPYC).", "Our DFT code, r²SCAN single point with band energies (12 atoms, 5×5×5 k-mesh, bands at 4 k-points): 7 s on 4 vCPUs (AMD EPYC).", "Our DFT code, r²SCAN DFPT Γ-point phonons, permittivity and Born charges with their ground state (12 atoms, 54 k-points, further k-points of its own for the field's response): 15 s on 16 vCPUs (AMD EPYC).", "pydefect, finite-size charge corrections, 7 runs: 2 to 3 s each on 4 vCPUs (AMD EPYC), summing to 15 s.", "Its runs, timed or not, include those on the perfect crystal, and the semilocal search for the defect's structures."]}}